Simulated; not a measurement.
{"series": "Ions by the loss of O from MoO2(OMe)ₙ, in the gas", "what_changes": "the number of OMe ligands, n", "about": "These values are gathered from the members' own records, and the series may have further members that aren't given here. A pair of members is compared in the methods that have both. The methods disagree on it if two put it in opposite orders, each by more than any stated margin, and it's otherwise too close to tell if one is within that margin. Signs are counted likewise. A percentage is null where the mean size is within the margin. Agreement between methods doesn't show that they're right.", "quantities": [{"quantity": "the threshold at 0 K of dissociative attachment, with the electron on what is lost, in eV", "methods_and_checks": ["A threshold is the least energy that an electron has to bring for the parts at rest, with no barrier or resonance calculated, and a negative one means that the step gives out energy. Single points in PySCF, in a triple-zeta basis with diffuse functions (quadruple zeta for CCSD(T)), on ωB97X-D3(BJ) structures, with a shared spin–orbit shift and, unless the value is vertical, zero-point energy. A member may never have been made. Each ion has the lowest form that any start reached. Other isomers weren't searched for, and may lie lower. Thresholds of attachment aren't checked against measurements."], "members": [{"member": "e⁻ + MoO2 → MoO + O⁻", "note": "CCSD(T) is unsure, since its triples move it by 0.61 eV for this value.", "ωB97M-V": 4.78, "PBE0-D3(BJ)": 4.79, "r²SCAN-D4": 5.06, "B2GP-PLYP-D3(BJ)": 5.27, "CCSD(T)": 5.08}, {"member": "e⁻ + MoO2(OMe) → MoO(OMe) + O⁻", "ωB97M-V": 4.7, "PBE0-D3(BJ)": 4.75, "r²SCAN-D4": 5.05, "B2GP-PLYP-D3(BJ)": 5.17, "CCSD(T)": 5.01}, {"member": "e⁻ + MoO2(OMe)2 → MoO(OMe)2 + O⁻", "note": "The methods disagree on the spin of MoO(OMe)2: the triplet is lower in PBE0-D3(BJ) and r²SCAN-D4, by up to 0.10 eV. The relaxed MoO(OMe)2 is taken as the singlet in every method. ωB97M-V is 0.38 eV from CCSD(T) for this value, so the main value is unsure.", "ωB97M-V": 4.84, "PBE0-D3(BJ)": 5.19, "r²SCAN-D4": 5.56, "B2GP-PLYP-D3(BJ)": 5.43, "CCSD(T)": 5.21}], "agreement": {"margin": 0.05, "all methods": {"on_each_member's_sign": {"agree": 3, "disagree": 0}, "on_each_pair's_order": {"agree": 2, "disagree": 0, "too_close_to_tell": 1}}, "PBE0-D3(BJ) against ωB97M-V": {"on_each_member's_sign": {"agree": 3, "disagree": 0}, "on_each_pair's_order": {"agree": 2, "disagree": 0, "too_close_to_tell": 1}, "mean_difference": 0.137, "mean_absolute_difference_as_percent_of_the_mean_size": 2.9, "mean_absolute_difference_in_changes_between_members_as_percent_of_their_mean_size": 242.9}, "r²SCAN-D4 against ωB97M-V": {"on_each_member's_sign": {"agree": 3, "disagree": 0}, "on_each_pair's_order": {"agree": 2, "disagree": 0, "too_close_to_tell": 1}, "mean_difference": 0.45, "mean_absolute_difference_as_percent_of_the_mean_size": 9.4, "mean_absolute_difference_in_changes_between_members_as_percent_of_their_mean_size": 314.3}, "B2GP-PLYP-D3(BJ) against ωB97M-V": {"on_each_member's_sign": {"agree": 3, "disagree": 0}, "on_each_pair's_order": {"agree": 3, "disagree": 0}, "mean_difference": 0.517, "mean_absolute_difference_as_percent_of_the_mean_size": 10.8, "mean_absolute_difference_in_changes_between_members_as_percent_of_their_mean_size": 85.7}, "CCSD(T) against ωB97M-V": {"on_each_member's_sign": {"agree": 3, "disagree": 0}, "on_each_pair's_order": {"agree": 3, "disagree": 0}, "mean_difference": 0.327, "mean_absolute_difference_as_percent_of_the_mean_size": 6.8, "mean_absolute_difference_in_changes_between_members_as_percent_of_their_mean_size": 50.0}}}, {"quantity": "the threshold at 0 K of dissociative ionisation, in eV", "methods_and_checks": ["A threshold is the least energy that an electron has to bring for the parts at rest, with no barrier or resonance calculated, and a negative one means that the step gives out energy. Single points in PySCF, in a triple-zeta basis with diffuse functions (quadruple zeta for CCSD(T)), on ωB97X-D3(BJ) structures, with a shared spin–orbit shift and, unless the value is vertical, zero-point energy. A member may never have been made. Each ion has the lowest form that any start reached. Other isomers weren't searched for, and may lie lower. The check that follows covers only the members that are marked as within it. On 16 measured thresholds of dissociative ionisation (of halomethanes, three hydrides and three carbonyls), ωB97M-V is off by a mean of 0.25 eV (2.1%), which passes the limit of 3% that was set beforehand, as do its trends."], "members": [{"member": "e⁻ + MoO2 → MoO⁺ + O + 2 e⁻", "note": "The methods disagree on the spin of MoO⁺: the doublet is lower in ωB97M-V, by up to 0.10 eV. The relaxed MoO⁺ is taken as the quartet in every method. CCSD(T) is unsure, since its triples move it by 0.70 eV for this value.", "ωB97M-V": 13.79, "PBE0-D3(BJ)": 13.79, "r²SCAN-D4": 14.23, "B2GP-PLYP-D3(BJ)": 14.04, "CCSD(T)": 13.89}, {"member": "e⁻ + MoO2(OMe) → MoO(OMe)⁺ + O + 2 e⁻", "note": "CCSD(T) is unsure, since its triples move it by 0.60 eV for this value.", "ωB97M-V": 13.78, "PBE0-D3(BJ)": 13.83, "r²SCAN-D4": 14.29, "B2GP-PLYP-D3(BJ)": 14.11, "CCSD(T)": 14.12}, {"member": "e⁻ + MoO2(OMe)2 → MoO(OMe)2⁺ + O + 2 e⁻", "ωB97M-V": 13.62, "PBE0-D3(BJ)": 13.59, "r²SCAN-D4": 13.88, "B2GP-PLYP-D3(BJ)": 13.82, "CCSD(T)": 13.79}], "agreement": {"margin": 0.05, "all methods": {"on_each_member's_sign": {"agree": 3, "disagree": 0}, "on_each_pair's_order": {"agree": 2, "disagree": 0, "too_close_to_tell": 1}}, "PBE0-D3(BJ) against ωB97M-V": {"on_each_member's_sign": {"agree": 3, "disagree": 0}, "on_each_pair's_order": {"agree": 2, "disagree": 0, "too_close_to_tell": 1}, "mean_difference": 0.00667, "mean_absolute_difference_as_percent_of_the_mean_size": 0.2, "mean_absolute_difference_in_changes_between_members_as_percent_of_their_mean_size": 47.1}, "r²SCAN-D4 against ωB97M-V": {"on_each_member's_sign": {"agree": 3, "disagree": 0}, "on_each_pair's_order": {"agree": 2, "disagree": 0, "too_close_to_tell": 1}, "mean_difference": 0.403, "mean_absolute_difference_as_percent_of_the_mean_size": 2.9, "mean_absolute_difference_in_changes_between_members_as_percent_of_their_mean_size": 147.1}, "B2GP-PLYP-D3(BJ) against ωB97M-V": {"on_each_member's_sign": {"agree": 3, "disagree": 0}, "on_each_pair's_order": {"agree": 2, "disagree": 0, "too_close_to_tell": 1}, "mean_difference": 0.26, "mean_absolute_difference_as_percent_of_the_mean_size": 1.9, "mean_absolute_difference_in_changes_between_members_as_percent_of_their_mean_size": 76.5}, "CCSD(T) against ωB97M-V": {"on_each_member's_sign": {"agree": 3, "disagree": 0}, "on_each_pair's_order": {"agree": 2, "disagree": 0, "too_close_to_tell": 1}, "mean_difference": 0.203, "mean_absolute_difference_as_percent_of_the_mean_size": 1.5, "mean_absolute_difference_in_changes_between_members_as_percent_of_their_mean_size": 141.2}}}, {"quantity": "the threshold at 0 K of dissociative attachment, with the electron on what remains, in eV", "methods_and_checks": ["A threshold is the least energy that an electron has to bring for the parts at rest, with no barrier or resonance calculated, and a negative one means that the step gives out energy. Single points in PySCF, in a triple-zeta basis with diffuse functions (quadruple zeta for CCSD(T)), on ωB97X-D3(BJ) structures, with a shared spin–orbit shift and, unless the value is vertical, zero-point energy. A member may never have been made. Each ion has the lowest form that any start reached. Other isomers weren't searched for, and may lie lower. Thresholds of attachment aren't checked against measurements."], "members": [{"member": "e⁻ + MoO2 → MoO⁻ + O", "note": "The methods disagree on the spin of MoO⁻: the sextet is lower in PBE0-D3(BJ) and r²SCAN-D4, by up to 0.23 eV. The relaxed MoO⁻ is taken as the quartet in every method.", "ωB97M-V": 5.07, "PBE0-D3(BJ)": 5.24, "r²SCAN-D4": 5.67, "B2GP-PLYP-D3(BJ)": 5.59, "CCSD(T)": 5.24}, {"member": "e⁻ + MoO2(OMe) → MoO(OMe)⁻ + O", "ωB97M-V": 5.12, "PBE0-D3(BJ)": 5.32, "r²SCAN-D4": 5.81, "B2GP-PLYP-D3(BJ)": 5.61, "CCSD(T)": 5.38}, {"member": "e⁻ + MoO2(OMe)2 → MoO(OMe)2⁻ + O", "note": "CCSD(T) is unsure, since its triples move it by 0.72 eV for this value.", "ωB97M-V": 5.25, "PBE0-D3(BJ)": 5.49, "r²SCAN-D4": 6.01, "B2GP-PLYP-D3(BJ)": 5.89, "CCSD(T)": 5.59}], "agreement": {"margin": 0.05, "all methods": {"on_each_member's_sign": {"agree": 3, "disagree": 0}, "on_each_pair's_order": {"agree": 2, "disagree": 0, "too_close_to_tell": 1}}, "PBE0-D3(BJ) against ωB97M-V": {"on_each_member's_sign": {"agree": 3, "disagree": 0}, "on_each_pair's_order": {"agree": 2, "disagree": 0, "too_close_to_tell": 1}, "mean_difference": 0.203, "mean_absolute_difference_as_percent_of_the_mean_size": 4.0, "mean_absolute_difference_in_changes_between_members_as_percent_of_their_mean_size": 38.9}, "r²SCAN-D4 against ωB97M-V": {"on_each_member's_sign": {"agree": 3, "disagree": 0}, "on_each_pair's_order": {"agree": 2, "disagree": 0, "too_close_to_tell": 1}, "mean_difference": 0.683, "mean_absolute_difference_as_percent_of_the_mean_size": 13.3, "mean_absolute_difference_in_changes_between_members_as_percent_of_their_mean_size": 88.9}, "B2GP-PLYP-D3(BJ) against ωB97M-V": {"on_each_member's_sign": {"agree": 3, "disagree": 0}, "on_each_pair's_order": {"agree": 2, "disagree": 0, "too_close_to_tell": 1}, "mean_difference": 0.55, "mean_absolute_difference_as_percent_of_the_mean_size": 10.7, "mean_absolute_difference_in_changes_between_members_as_percent_of_their_mean_size": 83.3}, "CCSD(T) against ωB97M-V": {"on_each_member's_sign": {"agree": 3, "disagree": 0}, "on_each_pair's_order": {"agree": 2, "disagree": 0, "too_close_to_tell": 1}, "mean_difference": 0.257, "mean_absolute_difference_as_percent_of_the_mean_size": 5.0, "mean_absolute_difference_in_changes_between_members_as_percent_of_their_mean_size": 94.4}}}]}